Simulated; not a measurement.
{"formula": "BaMg7Ag5", "space_group": "Imm2", "property": "relaxed structure and formation energy", "method": {"name": "r²SCAN", "program": "dft", "known_error": "On alloys and other crystals with few anions or none in our tests, it missed measured formation enthalpies by 0.05 eV per atom and volumes by 1.5% on average. Its competing phases and elements may have used any of our builds. Put on one zero, their energies agreed within 0.13 meV per atom in nine of ten, but about one magnetic run in fifty ended in another state."}, "notes": ["A learned potential took the relaxation's first steps, and DFT finished it. No distortion of lower symmetry was looked for, except any that an order of spins or orbitals brings, so the crystal may be unstable against one.", "The hull is built from a list of measured and predicted phases of these elements, in the same method. Most of those were relaxed by a learned potential and then loosely by DFT, which in a few left the potential's cell as it was.", "In our tests the cohesive energies of 22 transition metals missed by 0.4 eV per atom on average, and a compound carries its elements' errors in proportion.", "The states at the Fermi level are averaged over about 0.1 eV.", "A label such as Mg1 counts that element's sites, in the structure's order.", "The formation energy is relative to bcc Ba, hcp Mg and fcc Ag.", "Our list of phases has no other structure of this formula, so none was compared."], "values": {"formation_energy_eV_per_atom": -0.143, "energy_above_hull_meV_per_atom": 57, "cohesive_energy_eV_per_atom": 2.32, "band_gap_eV": 0.0, "states_at_fermi_level_per_eV_per_atom": 0.45, "unenhanced_sommerfeld_coefficient_mJ_per_K2_per_mol_of_atoms": 1.07, "density_g_per_cm3": 4.99, "volume_Å3_per_atom": 21.66, "magnetic_order": "none", "dimensions_of_bonding": 3, "is_polar": true, "nearest_neighbours_Å": {"Ag–Ag": 2.81, "Mg–Ag": 2.84, "Mg–Mg": 2.98, "Ba–Mg": 3.37}, "neighbours": {"Ba": "10 Mg at 3.37 to 3.68 Å and 10 Ag (2 at 3.53, 4 at 3.77 and 4 at 3.84 Å)", "Mg1": "7 Mg (1 at 2.98, 2 at 3.24 and 4 at 3.47 Å), 6 Ag (2 at 3.08 and 4 at 3.09 Å) and 1 Ba at 3.37 Å", "Mg2": "9 Mg at 2.98 to 3.59 Å, 4 Ag at 3.01 Å and 1 Ba at 3.55 Å", "Mg3": "4 Ag at 2.85 Å, 6 Mg (2 at 3.06, 2 at 3.17 and 2 at 3.19 Å) and 2 Ba at 3.68 Å [distorted icosahedron]", "Mg4": "5 Ag (2 at 2.84, 2 at 2.90 and 1 at 3.09 Å), 5 Mg at 3.14 to 3.24 Å and 2 Ba at 3.57 Å [distorted icosahedron]", "Mg5": "5 Ag (2 at 2.95, 1 at 3.01 and 2 at 3.11 Å), 8 Mg at 3.00 to 3.59 Å and 1 Ba at 3.55 Å", "Ag1": "4 Ag at 2.94 Å, 6 Mg (2 at 3.01, 2 at 3.08 and 2 at 3.09 Å) and 2 Ba at 3.53 Å [distorted icosahedron]", "Ag2": "3 Ag (1 at 2.81, 1 at 2.83 and 1 at 2.94 Å), 7 Mg at 2.84 to 3.11 Å and 2 Ba at 3.77 and 3.84 Å [icosahedron]"}, "lowest_mixture_of_other_formulas": [{"formula": "BaMg4Ag2", "space_group": "P4_2/mnm", "share_of_atoms": 0.538, "formation_energy_eV_per_atom": -0.191, "structure_is_from": "Alexandria"}, {"formula": "MgAg", "space_group": "Pm-3m", "share_of_atoms": 0.462, "formation_energy_eV_per_atom": -0.211, "structure_is_from": "the Materials Project"}], "energy_above_that_mixture_meV_per_atom": 57}, "structure": {"cell": {"a": 5.641, "b": 10.081, "c": 9.903}, "sites": [["Ba", "2a", 0, 0, 0], ["Mg", "2a", 0, 0, 0.3404], ["Mg", "2a", 0, 0, 0.6418], ["Mg", "2b", 0, 0.5, 0.2614], ["Mg", "4d", 0, 0.2835, 0.4937], ["Mg", "4d", 0, 0.3513, 0.9774], ["Ag", "2b", 0, 0.5, 0.7144], ["Ag", "8e", 0.2494, 0.2548, 0.2396]], "relaxed_in": "r²SCAN", "before_relaxation": {"source": "a calculated one from the Alexandria database", "space_group": "Imm2", "cell": {"a": 5.719, "b": 10.141, "c": 9.934}, "sites": [["Ba", "2a", 0, 0, 0], ["Mg", "2a", 0, 0, 0.3413], ["Mg", "2a", 0, 0, 0.6437], ["Mg", "2b", 0, 0.5, 0.2645], ["Mg", "4d", 0, 0.2848, 0.4973], ["Mg", "4d", 0, 0.3506, 0.9811], ["Ag", "2b", 0, 0.5, 0.7188], ["Ag", "8e", 0.249, 0.2558, 0.2427]]}}, "notes_on_the_results": {"notes": ["No lower state came from starting with parallel spins."]}, "run_times": {"relaxation_and_ground_state": ["The learned potential PET-MAD, first guess at the structure, which DFT may not use (13 atoms): 10 s on 4 vCPUs (Intel Xeon).", "r²SCAN single point, 2 runs (13 atoms): 17 s (144 k-points, light settings) and 50 s (32 k-points, spin-polarised) on 4 vCPUs (Intel Xeon).", "r²SCAN single point, 3 runs (13 atoms): from 8 s (320 k-points) to 25 s (144 k-points, spin-polarised, light settings) on 16 vCPUs, summing to 56 s.", "r²SCAN relaxation (13 atoms, 160 k-points, 5 steps): 32 s on 16 vCPUs (Intel Xeon).", "r²SCAN single point with band energies (13 atoms, 160 k-points, bands at 136 k-points): 75 s on 16 vCPUs (Intel Xeon).", "Together these used 49 vCPU-minutes."]}}